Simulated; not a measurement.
{"formula": "CdP2", "space_group": "I4_122", "property": "point defect", "of": {"defect": "Si on P's site"}, "method": {"name": "HSE06 supercell at one k-point, with the atoms held where r²SCAN left them after a search in PBEsol, and corrected for its size", "program": "VASP 6.6.1, with our DFT code for the band gap and the permittivities, and pydefect 0.10.1 for the correction"}, "notes": ["Charges from +3 to −1 were calculated, in a supercell of 48 atoms whose images lie 11.0 Å apart. There, at one mean-value k-point, away from Γ, VASP relaxed 17 defect structures with PBEsol, and then, with r²SCAN, the best at each charge that the defect held. A relaxation stops, often at its first step in the second functional, once it is predicted to gain under 4 meV more in the first or 8 meV in the second, and that gain is counted. One that runs out of steps may have up to 50 meV left. The size correction (after Kumagai and Oba) uses a static permittivity of 12.7 to 14.9 by axis.", "Only the nearest neighbours are listed, so longer bonds may be left out."], "caution": "Some of these results are doubtful; see the notes after them.", "values": {"host_band_gap_eV": 1.37, "stable_charges": [1, 0, -1], "transition_levels": [{"charges": "+1/0", "above_valence_band_eV": null, "below_conduction_band_eV": null}, {"charges": "0/-1", "above_valence_band_eV": null, "below_conduction_band_eV": null}]}, "structure": {"cell": {"a": 7.75, "c": 4.481}, "sites": [["Cd", "4a", 0, 0, 0], ["P", "8f", 0.4234, 0.25, 0.125]], "relaxed_in": "r²SCAN", "starting_structure": "a calculated one from the Alexandria database"}, "ground_state": {"method": "r²SCAN", "program": "our DFT code", "energy_above_hull_meV_per_atom": 20, "magnetic_order": "none"}, "notes_on_the_results": {"notes": ["VASP then ran HSE06 on five of the defect's structures and on the perfect cell, with the atoms held. Those are the states that were stable in r²SCAN or might become so, and the hybrid hasn't tested any other charge. The valence-band top is the perfect cell's highest level, moved by r²SCAN's step from its k-point to the true top, and the gap of 1.4 eV is HSE06's by our DFT code.", "A carrier is widely spread in the hybrid. In so small a cell its exchange with itself and the size correction then make its level too deep, so that isn't settled. In our tests such acceptors came out 0.15 to 0.35 eV deeper than measured.", "As the Fermi level rises through the gap, the defect's charge goes from +1 to 0, then −1. (+1/0) isn't settled, and came out 0.20 eV above the valence-band top and 1.17 eV below the conduction-band bottom. (0/−1) isn't settled, and came out 0.28 eV above the valence-band top and 1.09 eV below the conduction-band bottom.", "Counting from the valence-band top, the study from r²SCAN's energies, in the same gap, has (+1/−1) at 0.19 eV.", "At a charge of −1, it has 2 P at 2.27 Å and 2 Cd at 2.55 Å, where P had 2 P at 2.21 Å and 2 Cd at 2.63 Å. At a charge of 0, with one unpaired electron, it has 2 P at 2.26 Å and 2 Cd at 2.60 Å, where P had 2 P at 2.21 Å and 2 Cd at 2.63 Å. At a charge of +1, it has 2 P at 2.20 Å and 1 Cd at 2.51 Å, where P had 2 P at 2.21 Å and 2 Cd at 2.63 Å (of which 1 Cd is now 3.58 Å away), and lies 0.7 Å off the site.", "At a charge of 0 a carrier has a wide orbital, which in so small a cell gains up to 0.12 eV too much by exchange with itself, so it may be bound that much less.", "The remaining notes are on the crystal's structure and ground state.", "The crystal lies 20 meV per atom above another structure of this formula, one from the Materials Project in space group P4_12_12.", "At its size, the gap in r²SCAN is typically 20 to 40% too narrow, by our tests, and can be under half the real one."], "on_the_method": {"known_error": "Only two deep acceptors' levels were checked, which were 0.06 and 0.13 eV deeper than measured."}}, "run_times": {"this_property": ["Our DFT code, r²SCAN single point (6 atoms, 81 k-points): 5 s on 4 vCPUs (AMD EPYC).", "Our DFT code, HSE06 single point with band energies (6 atoms, 6×6×6 k-mesh, bands at 1 k-point): 45 s on 16 vCPUs (AMD EPYC).", "Our DFT code, r²SCAN single point with band energies (6 atoms, 192 k-points, bands at 4 k-points): 8 s on 4 vCPUs (AMD EPYC).", "Our DFT code, r²SCAN DFPT Γ-point phonons, permittivity and Born charges with their ground state (6 atoms, 108 k-points, 9×9×9 k-mesh for the density and further k-points of its own for the field's response): 92 s on 4 vCPUs (AMD EPYC).", "pydefect, finite-size charge corrections, 22 runs: 2 to 3 s each on 4 vCPUs (AMD EPYC), summing to 55 s.", "Its runs, timed or not, include those on the perfect crystal, and the semilocal search for the defect's structures."]}}